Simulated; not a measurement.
{"formula": "Sc3CoSn3", "space_group": "C2/m", "property": "band gap", "method": {"name": "HSE06, without phonons or spin–orbit coupling", "program": "dft", "known_error": "In our tests HSE06 closed several narrow gaps, of up to 0.3 eV, and an optical one of 0.75 eV. A zero can also be false where the real crystal has a lower symmetry."}, "notes": ["The remaining notes are on the crystal's structure and ground state.", "r²SCAN puts the magnetic metals Cr, Fe and Co too low in energy beside many of their compounds, so one that has been made can seem unstable, most of all where that element is among its competing phases.", "r²SCAN can give a metal moments that are too large, or that the real one lacks, and can choose the wrong order."], "structure": {"cell": {"a": 10.57, "b": 4.194, "c": 14.272, "beta": 108.55}, "sites": [["Sc", "4i", 0.0261, 0, 0.3829], ["Sc", "4i", 0.0969, 0, 0.9227], ["Sc", "4i", 0.2283, 0, 0.2413], ["Co", "4i", 0.2698, 0, 0.6194], ["Sn", "4i", 0.3502, 0, 0.4588], ["Sn", "4i", 0.3683, 0, 0.9218], ["Sn", "4i", 0.4906, 0, 0.7656]], "relaxed_in": "r²SCAN", "starting_structure": "a guess, made by putting other elements into a known structure and scaling its cell"}, "values": {"band_gap_eV": 0.0}, "ground_state": {"method": "r²SCAN", "program": "dft", "energy_above_hull_meV_per_atom": 67, "band_gap_eV": 0.0, "band_gap_with_spin_orbit_eV": 0.0, "magnetic_order": "antiferromagnetic"}, "run_times": {"this_property": ["HSE06 single point with band energies (28 atoms, 20 k-points, bands at 15 k-points, spin-polarised): 4.2 min on 32 vCPUs (Intel Xeon).", "HSE06 single point (28 atoms, 20 k-points, spin-polarised): 75 s on 32 vCPUs (AMD EPYC).", "Together these used 2.9 vCPU-hours."]}}